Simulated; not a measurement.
{"material": "amorphous Ta₆₀Zr₃₂Si₈ oxide", "family": "amorphous high-κ oxides", "design": {"base": "Ta", "second": "Si", "second_percent": 8, "third": "Zr", "third_percent": 32, "fourth": null, "fourth_percent": 0, "nitrogen": 0}, "nominal_atomic_percent": {"O": 69.7, "Si": 2.42, "Ta": 18.18, "Zr": 9.7}, "method": "One cell of this glass, which learned potentials quenched from the melt and DFT then relaxed. One cell's values scatter about the glass's. Springs kept the hot anions from pairing. So fast a quench leaves more disorder than a real glass has, and the composition may really crystallise or unmix. VASP then calculated the cells in r²SCAN+rVV10 at one k-point, without spin. A cell counts as relaxed if no force is over 0.15 eV/Å. A learned potential proposes how the ions follow a strain or a field, and directions in which it slides are pinned. That can leave one cell's modulus a fifth too high. The moduli are Voigt's averages, an upper bound. Neighbours are counted within 1.32 times the cation's usual distance to its three nearest anions, and their means are over the cations. The mean bond length averages each kind of bond's median. The formation energy is from the elements' crystals and molecules, whose runs had their own cutoff and k-meshes, with no correction. The electrons' responses are plain r²SCAN's. The spectrum is of independent electrons on a finer mesh, with the empty bands raised by HSE06's shift. Tauc's line is fitted where α is 30,000 to 200,000 per cm, and no gap is given where it ends well below the cells' lowest transitions. The index is at 633 nm, from ε∞ in a finite field, with that spectrum's dispersion.", "check_against_measurements": {"summary": "Against measurements on dense films and bulk glasses of oxides and oxynitrides, this method's mean error, and its root-mean-square error in a change, were: density 1% low and 5% (45 cases); Young's modulus 18% low and 21% (29 cases); index 1% high and 3% (34 cases); dielectric constant κ 3% low and 37% (76 cases); Tauc gap 13% low and 23% (31 cases, and 1 with no value). Over amorphous materials of all sorts, they were 1% high and 2% for 50 bond lengths, and 1% high and 13% for 53 coordination numbers. No formation energy or thermal conductivity was compared.", "properties": {"density": {"bar": "met", "least_change_taken_as_resolved": "12%"}, "Young's modulus": {"bar": "missed, with an error in a change of 21% (23% among films), against a bar of 11% and 64% for predicting no change", "least_change_taken_as_resolved": "26%"}, "refractive index": {"bar": "missed, with an error in a change of 4.1% among films, against a bar of 3.5% and 19% for predicting no change", "least_change_taken_as_resolved": "7%"}, "dielectric constant κ": {"bar": "missed, with an error in a change of 37% (45% among films), against a bar of 15% and 90% for predicting no change", "least_change_taken_as_resolved": "57%"}, "Tauc gap": {"bar": "missed, with an error in a change of 23%, against a bar of 9% and 39% for predicting no change", "least_change_taken_as_resolved": "26%"}, "mean bond length": {"bar": "missed, with an error in a change of 2.7% among films, against a bar of 2% and 22% for predicting no change", "least_change_taken_as_resolved": "4%"}, "mean coordination number": {"bar": "missed, with an error in a change of 13% (15% among films), against a bar of 10% and 69% for predicting no change", "least_change_taken_as_resolved": "17%"}}}, "known_limit": "In the comparison with measurements, five of nine films with much La or Zr had a calculated κ of 1.6 to 1.8 times the measured one, though two of LaLuO₃ had a third too little. So a rise in κ that comes from adding either may not be real.", "atoms_in_the_cell": {"O": 69, "Si": 2, "Ta": 18, "Zr": 10}, "density_g_per_cm3": 6.5, "youngs_modulus_gpa": 96.449, "mean_coordination": 5.667, "mean_bond_length_angstrom": 1.989, "formation_energy_ev_per_atom": -3.203, "bulk_modulus_gpa": 74.29, "shear_modulus_gpa": 37.569, "failures": [], "structure_from_the_learned_potential": {"cubic_cell_side_angstrom": 11.168, "positions_angstrom": {"O": [[4.596, 5.025, 7.907], [1.496, 3.578, 8.609], [0.953, 10.19, 7.673], [6.782, 9.269, 4.339], [4.579, 2.126, 6.914], [3.682, 8.381, 3.481], [10.574, 9.687, 5.369], [7.322, 1.729, 4.921], [0.328, 1.505, 7.201], [5.299, 2.23, 3.379], [9.41, 2.76, 3.638], [4.704, 10.802, 2.726], [9.838, 3.613, 8.873], [4.171, 3.825, 5.095], [8.659, 11.006, 3.947], [7.626, 7.789, 0.042], [1.192, 8.728, 10.125], [2.096, 10.451, 1.826], [1.117, 7.702, 6.354], [11.045, 0.985, 4.765], [6.204, 11.125, 7.621], [9.749, 9.851, 9.174], [9.537, 0.08, 0.583], [4.386, 10.277, 0.013], [7.161, 8.478, 8.64], [4.711, 7.701, 9.51], [0.611, 6.127, 9.672], [4.024, 3.025, 9.857], [2.987, 1.471, 0.773], [5.205, 8.176, 1.292], [0.851, 7.226, 3.582], [9.788, 5.225, 3.455], [3.754, 0.391, 8.887], [4.094, 9.293, 7.067], [0.696, 5.701, 1.443], [7.845, 5.864, 9.066], [9.341, 7.97, 3.438], [2.676, 7.804, 1.117], [0.48, 1.341, 1.682], [8.524, 6.055, 6.022], [6.902, 3.314, 7.992], [9.928, 2.638, 0.307], [8.961, 0.375, 6.76], [7.65, 1.777, 1.878], [5.024, 0.224, 5.194], [8.311, 1.244, 9.517], [3.596, 7.118, 5.582], [2.634, 0.669, 6.155], [0.431, 0.705, 10.302], [5.968, 1.423, 11.007], [7.089, 10.411, 10.167], [7.633, 3.826, 10.994], [6.096, 7.135, 6.523], [10.802, 7.86, 0.914], [6.522, 4.41, 5.416], [5.853, 5.751, 0.265], [2.908, 5.666, 11.024], [1.89, 9.857, 4.788], [4.145, 4.502, 2.248], [0.252, 5.007, 6.753], [2.53, 6.388, 8.1], [2.408, 1.53, 3.371], [7.021, 10.427, 1.713], [7.273, 4.265, 3.012], [9.048, 5.62, 1.099], [9.965, 7.25, 7.966], [9.53, 3.159, 6.188], [8.338, 8.864, 6.528], [5.524, 6.253, 3.407]], "Si": [[2.001, 0.908, 1.953], [10.683, 1.214, 0.407]], "Ta": [[5.434, 3.744, 6.84], [3.801, 9.568, 1.726], [7.655, 5.986, 10.989], [8.136, 3.042, 9.395], [11.132, 3.24, 7.574], [2.094, 8.027, 4.718], [7.645, 0.43, 0.491], [1.188, 7.027, 0.126], [5.426, 4.162, 3.551], [0.553, 6.556, 7.742], [10.498, 6.672, 2.422], [4.21, 1.27, 10.517], [9.148, 1.417, 5.2], [8.07, 7.148, 7.521], [8.892, 9.264, 4.702], [4.436, 11.127, 7.118], [0.826, 11.054, 5.909], [0.33, 10.188, 9.399]], "Zr": [[5.405, 7.781, 4.601], [5.953, 8.813, 10.589], [4.334, 7.328, 7.627], [6.511, 0.317, 3.552], [7.976, 10.394, 8.225], [3.765, 1.771, 4.745], [8.854, 3.48, 1.866], [8.564, 4.441, 4.835], [4.264, 6.316, 1.33], [2.986, 4.665, 9.326]]}}, "structure_relaxed_by_dft": {"cubic_cell_side_angstrom": 11.084, "positions_angstrom": {"O": [[4.64, 4.985, 7.937], [1.599, 3.322, 8.394], [0.75, 10.342, 7.564], [6.73, 9.208, 4.367], [4.517, 2.124, 6.934], [3.567, 8.131, 3.331], [10.538, 9.52, 5.273], [7.361, 1.784, 4.915], [0.25, 1.68, 6.622], [5.256, 2.227, 3.378], [9.416, 2.786, 3.611], [4.601, 10.693, 2.838], [9.833, 3.577, 8.778], [4.154, 3.816, 5.131], [8.584, 10.929, 3.966], [7.553, 7.724, 0.054], [1.048, 8.194, 9.471], [2.015, 10.462, 1.808], [1.14, 7.748, 6.398], [10.912, 0.786, 4.405], [6.137, 0.023, 7.659], [9.634, 9.67, 9.157], [9.508, 11.07, 0.721], [4.36, 10.264, 0.075], [7.006, 8.439, 8.562], [4.597, 7.644, 9.53], [0.757, 5.654, 9.596], [4.043, 3.022, 9.793], [3.042, 1.546, 0.841], [5.149, 8.16, 1.328], [0.757, 7.174, 3.551], [9.703, 5.222, 3.351], [3.664, 0.389, 8.894], [4.061, 9.222, 7.069], [0.695, 5.612, 1.438], [7.669, 5.841, 8.956], [9.208, 7.967, 3.279], [2.599, 7.822, 0.934], [0.494, 1.537, 1.584], [8.491, 6.201, 5.852], [6.947, 3.199, 8.027], [9.718, 2.504, 0.151], [8.955, 0.395, 6.723], [7.604, 1.752, 1.933], [5.042, 0.266, 5.229], [8.382, 1.102, 9.429], [3.571, 7.087, 5.552], [2.624, 0.62, 6.128], [0.443, 0.513, 10.255], [6.034, 1.448, 10.886], [7.071, 10.314, 10.15], [7.586, 3.812, 10.948], [6.059, 7.083, 6.451], [10.771, 7.783, 0.743], [6.487, 4.407, 5.436], [5.774, 5.695, 0.367], [2.931, 5.563, 10.991], [1.975, 9.775, 4.664], [4.012, 4.546, 2.38], [0.309, 5.118, 6.769], [2.575, 6.296, 8.026], [2.34, 1.569, 3.414], [6.918, 10.334, 1.776], [7.229, 4.222, 2.994], [9.003, 5.599, 1.032], [9.841, 7.152, 8.009], [9.386, 3.278, 6.143], [8.3, 8.869, 6.533], [5.588, 6.215, 3.417]], "Si": [[1.972, 1.009, 1.957], [10.596, 1.138, 0.377]], "Ta": [[5.482, 3.69, 6.903], [3.71, 9.529, 1.753], [7.539, 5.916, 10.885], [8.209, 2.912, 9.427], [0.016, 3.339, 7.411], [2.024, 7.929, 4.702], [7.624, 0.383, 0.561], [1.212, 6.801, 0.065], [5.367, 4.164, 3.593], [0.58, 6.675, 7.868], [10.357, 6.688, 2.326], [4.235, 1.294, 10.481], [9.213, 1.486, 5.193], [7.954, 7.132, 7.452], [8.795, 9.188, 4.655], [4.36, 11.064, 7.129], [0.803, 10.96, 5.69], [0.298, 9.95, 9.274]], "Zr": [[5.333, 7.747, 4.556], [5.887, 8.759, 10.546], [4.333, 7.262, 7.626], [6.483, 0.371, 3.598], [7.906, 10.365, 8.167], [3.736, 1.78, 4.768], [8.793, 3.478, 1.863], [8.487, 4.504, 4.786], [4.185, 6.324, 1.396], [2.898, 4.598, 9.239]]}}, "run_times": ["melt and quench on the learned potential PET-MAD-S 1.6 (with VASP's single points, to correct its pressure), 6 runs (99 atoms): 6,090 to 7,406 s each on 4 vCPUs (AMD EPYC).", "r²SCAN+rVV10 relaxation in VASP, 6 runs (99 atoms): 363 to 1,624 s each on 16 vCPUs (AMD EPYC).", "r²SCAN response to a field in VASP, 4 runs (99 atoms): 1,329 to 2,984 s each on 16 vCPUs (AMD EPYC, Intel Xeon).", "r²SCAN response to a field in VASP (again, by damped steps, as the Born charges had missed their sum rule), 2 runs (99 atoms): 1,761 to 4,251 s each on 16 vCPUs (AMD EPYC, Intel Xeon).", "r²SCAN+rVV10 force constants in VASP, 4 runs (99 atoms): 473 to 866 s each on 16 vCPUs (AMD EPYC, Intel Xeon).", "r²SCAN+rVV10 elastic constants in VASP, 6 runs (99 atoms): 837 to 1,381 s each on 16 vCPUs (AMD EPYC, Intel Xeon).", "HSE06 levels in VASP, 4 runs (99 atoms): 217 to 386 s each on 16 vCPUs (AMD EPYC).", "r²SCAN optical spectrum in VASP, 4 runs (99 atoms): 629 to 1,034 s each on 16 vCPUs (AMD EPYC, Intel Xeon)."]}